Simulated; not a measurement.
{"formula": "HoRh2", "space_group": "Fd-3m", "property": "relaxed structure and ground state", "method": {"name": "r²SCANh", "program": "our DFT code", "in_general": "The crystal is relaxed with density functional theory in our DFT code, a plane-wave PAW code, using r²SCANh, a hybrid of r²SCAN with a tenth of exact exchange, with spin. DFT starts from a learned potential's guess (PET-MAD or PET-OMat) where that lies near the starting structure, and from the starting structure too where the guess goes far. A few collinear magnetic orders are tried wherever a moment survives, and the relaxation keeps the starting symmetry unless such an order lowers it. All this is at 0 K, for perfectly ordered crystals, without zero-point energy, spin–orbit coupling, a Hubbard U or long-range dispersion forces. Here r²SCAN relaxes each crystal first and searches its magnetic orders. r²SCANh then relaxes it again on a coarser k-mesh, and its energy is corrected to the usual mesh by the change that r²SCAN shows between the two. That leaves an error of about 2 meV per atom in an insulator, and up to 20 in a metal. Where both functionals give a crystal no moments and a gap of over 0.15 eV, and r²SCAN shows that the coarser mesh displaces its structure, that is corrected in the same way.", "caveats": ["Holding 4f in the core can leave false steps in formation energy against La and Lu, which keep it in the valence. We haven't measured them in r²SCANh. A frozen 4f shell overstates the lanthanides' contraction. In our r²SCAN tests against measured cells, insulators' volumes were typically 2% too large with Pr or Nd and 1 to 2% too small with Dy to Tm, against 0.5% too large with Y, La or Lu.", "Our PAW files hold the 4f electrons of Ho in the core, as those of a trivalent ion, so its 4f moments and levels are left out unless a method treats that shell by name."]}, "notes": ["Ho is calculated as trivalent, with its 4f electrons held in the core, so their moment and levels are left out. Its PAW file is pslibrary's, regenerated by Quantum ESPRESSO 7.5's atomic code with an added f projector that was set by agreement with VASP.", "Holding 4f in the core can leave false steps in formation energy against La and Lu, which keep it in the valence. We haven't measured them in r²SCANh. A frozen 4f shell overstates the lanthanides' contraction. In our r²SCAN tests against measured cells, insulators' volumes were typically 2% too large with Pr or Nd and 1 to 2% too small with Dy to Tm, against 0.5% too large with Y, La or Lu.", "r²SCANh began from r²SCAN's result, and ran on a coarser k-mesh. Its energy is corrected to the usual mesh by the change that r²SCAN shows between the two, which in a metal leaves it uncertain by 5 to 20 meV per atom."], "structure": {"origin_choice": 2, "cell": {"a": 7.437}, "sites": [["Ho", "8a", 0.125, 0.125, 0.125], ["Rh", "16d", 0.5, 0.5, 0.5]], "relaxed_in": "r²SCANh", "starting_structure": "a measured one from the Crystallography Open Database", "before_relaxation": {"space_group": "Fd-3m", "origin_choice": 2, "cell": {"a": 7.425}, "sites": [["Ho", "8a", 0.125, 0.125, 0.125], ["Rh", "16d", 0.5, 0.5, 0.5]]}}, "values": {"volume_Å3_per_atom": 17.14, "density_g_per_cm3": 11.97, "formation_energy_eV_per_atom": -0.874, "band_gap_eV": 0.0, "magnetic_order_without_4f_moments": "none"}, "measured": ["Measured at an unlisted temperature: a = 7.425 Å (Loebich and Raub, Journal of the Less-Common Metals 46, 1, 1976; COD 1522391). The relaxed volume is 0.5% larger."], "notes_on_the_results": {"notes": ["Relaxed HoRh₂: space group Fd-3m, 6 atoms in the primitive cell, 17.14 Å³ per atom, 11.97 g/cm³", "Neighbours: Ho has 12 Rh at 3.08 Å and 4 Ho at 3.22 Å. Rh has 6 Rh at 2.63 Å and 6 Ho at 3.08 Å [icosahedron].", "Formation energy: −0.874 eV per atom, from hcp Ho (space group P6_3/mmc, with weak ferromagnetic 5d moments in r²SCANh) and fcc Rh (space group Fm-3m).", "Magnetism: no moments. Ho's 4f moment is left out, since its 4f electrons are held in the core. No lower state with moments came from a search in r²SCAN, or from a start with high spins in r²SCANh.", "r²SCAN had relaxed the crystal to 17.30 Å³ per atom.", "Band gap (r²SCANh): none, so it is a metal."]}, "run_times": {"this_calculation": ["Our DFT code, r²SCAN single point, 7 runs (6 atoms): from 3 s (7×7×7 k-mesh, light settings) to 8 s (1,024 k-points) on 4 vCPUs, summing to 36 s.", "Our DFT code, r²SCAN relaxation (6 atoms, 7×7×7 k-mesh, 4 steps): 8 s on 4 vCPUs (AMD EPYC).", "Our DFT code, r²SCANh single point, 3 runs (6 atoms, 5×5×5 k-mesh): from 14 s to 70 s (spin-polarised) on 16 vCPUs (AMD EPYC), summing to 2.5 min.", "Our DFT code, r²SCANh relaxation (6 atoms, 5×5×5 k-mesh, 4 steps): 70 s on 16 vCPUs (Intel Xeon).", "Together these used 61 vCPU-minutes."]}}